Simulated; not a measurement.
{"material": "amorphous Ta₈₄Hf₁₆ oxide", "family": "optical oxide films and glasses", "design": {"base": "Ta", "second": "Hf", "second_percent": 16, "third": null, "third_percent": 0, "fourth": null, "fourth_percent": 0}, "nominal_atomic_percent": {"Hf": 4.68, "O": 70.76, "Ta": 24.56}, "method": "One cell of this glass, which learned potentials quenched from the melt and DFT then relaxed. One cell's values scatter about the glass's. Springs kept the hot anions from pairing. So fast a quench leaves more disorder than a real glass has, and the composition may really crystallise or unmix. VASP then calculated the cells in r²SCAN+rVV10 at one k-point, without spin. A learned potential proposes how the ions follow a strain or a field, and directions in which it slides are pinned. That can leave one cell's modulus a fifth too high. The moduli are Voigt's averages, an upper bound. Neighbours are counted within 1.32 times the cation's usual distance to its three nearest anions, and their means are over the cations. The mean bond length averages each kind of bond's median. The formation energy is from the elements' crystals and molecules, with no correction. The electrons' responses are plain r²SCAN's. The spectrum is of independent electrons on a finer mesh, with the empty bands raised by HSE06's shift. Tauc's line is fitted where α is 30,000 to 200,000 per cm, and no gap is given where it ends well below the cells' lowest transitions. The index is at 633 nm, from ε∞ in a finite field, with that spectrum's dispersion.", "check_against_measurements": {"summary": "Against measurements on dense films and bulk glasses of oxides and oxynitrides, this method's mean error, and its root-mean-square error in a change, were: density 1% low and 5% (45 cases); Young's modulus 18% low and 21% (29 cases); index 1% high and 3% (34 cases); dielectric constant κ 3% low and 37% (76 cases); Tauc gap 13% low and 23% (31 cases, and 1 with no value). Over amorphous materials of all sorts, they were 1% high and 2% for 50 bond lengths, and 1% high and 13% for 53 coordination numbers. No formation energy or thermal conductivity was compared.", "properties": {"density": {"bar": "met", "least_change_taken_as_resolved": "12%"}, "Young's modulus": {"bar": "missed, with an error in a change of 21% (23% among films), against a bar of 11% and 64% for predicting no change", "least_change_taken_as_resolved": "26%"}, "refractive index": {"bar": "missed, with an error in a change of 4.1% among films, against a bar of 3.5% and 19% for predicting no change", "least_change_taken_as_resolved": "7%"}, "dielectric constant κ": {"bar": "missed, with an error in a change of 37% (45% among films), against a bar of 15% and 90% for predicting no change", "least_change_taken_as_resolved": "57%"}, "Tauc gap": {"bar": "missed, with an error in a change of 23%, against a bar of 9% and 39% for predicting no change", "least_change_taken_as_resolved": "26%"}, "mean bond length": {"bar": "missed, with an error in a change of 2.7% among films, against a bar of 2% and 22% for predicting no change", "least_change_taken_as_resolved": "4%"}, "mean coordination number": {"bar": "missed, with an error in a change of 13% (15% among films), against a bar of 10% and 69% for predicting no change", "least_change_taken_as_resolved": "17%"}}}, "atoms_in_the_cell": {"Hf": 4, "O": 68, "Ta": 24}, "density_g_per_cm3": 7.919, "youngs_modulus_gpa": 117.666, "mean_coordination": 5.714, "mean_bond_length_angstrom": 1.974, "formation_energy_ev_per_atom": -3.114, "static_dielectric_constant": 19.172, "refractive_index": 2.134, "tauc_gap_ev": 4.54, "bulk_modulus_gpa": 98.702, "shear_modulus_gpa": 45.211, "electronic_dielectric_constant": 4.37, "hse06_gap_between_levels_at_gamma_ev": 4.643, "failures": [], "structure_from_the_learned_potential": {"cubic_cell_side_angstrom": 10.891, "positions_angstrom": {"Hf": [[10.682, 9.231, 5.155], [8.609, 5.467, 1.694], [7.239, 2.667, 1.363], [6.934, 5.565, 9.598]], "O": [[10.245, 6.663, 0.612], [3.499, 6.725, 5.854], [8.531, 1.364, 9.131], [6.658, 8.801, 2.074], [1.722, 9.678, 4.587], [7.12, 7.862, 6.02], [9.501, 4.016, 4.479], [5.995, 2.84, 7.914], [8.095, 4.153, 8.684], [0.348, 0.763, 0.713], [8.798, 5.447, 6.31], [7.395, 4.415, 0.252], [1.031, 6.988, 7.37], [2.869, 5.363, 8.192], [0.541, 1.731, 5.748], [5.107, 4.652, 9.585], [8.374, 6.843, 8.731], [4.03, 8.904, 2.664], [8.404, 6.574, 3.392], [10.636, 1.805, 3.214], [2.338, 7.616, 9.683], [6.903, 10.292, 4.157], [4.972, 9.067, 6.148], [8.944, 10.074, 6.145], [0.623, 9.684, 6.956], [10.492, 7.913, 9.063], [7.189, 4.36, 2.753], [8.14, 1.549, 4.362], [7.98, 0.722, 1.614], [5.582, 5.913, 4.757], [10.556, 4.745, 8.194], [4.035, 2.938, 0.457], [1.037, 10.079, 9.731], [5.838, 2.279, 2.78], [9.897, 7.52, 5.946], [1.508, 3.365, 1.643], [6.244, 3.211, 5.21], [3.193, 0.781, 6.608], [3.507, 9.886, 0.266], [5.003, 7.136, 8.271], [3.174, 9.443, 8.082], [6.092, 10.134, 10.878], [7.722, 6.858, 0.223], [6.366, 5.448, 7.209], [4.404, 0.573, 4.206], [10.469, 5.364, 2.693], [5.018, 0.69, 8.925], [2.861, 5.267, 0.023], [9.13, 3.32, 1.714], [4.937, 7.324, 0.016], [2.353, 0.32, 2.232], [4.919, 5.24, 1.939], [10.311, 3.129, 10.485], [2.217, 5.979, 2.338], [6.024, 0.63, 6.209], [0.085, 7.594, 3.752], [3.698, 3.754, 3.499], [8.338, 9.634, 9.74], [0.665, 5.485, 5.281], [9.589, 9.985, 3.641], [6.387, 1.911, 10.526], [3.112, 2.513, 8.666], [6.57, 9.989, 7.957], [0.45, 2.051, 8.26], [1.161, 8.675, 1.432], [2.42, 3.714, 6.269], [8.877, 2.679, 6.737], [9.239, 9.021, 1.163]], "Ta": [[1.919, 2.13, 7.058], [4.727, 2.712, 9.57], [4.49, 10.527, 7.381], [9.758, 5.991, 4.585], [6.225, 1.318, 4.405], [9.916, 6.388, 7.635], [7.023, 0.19, 9.534], [9.71, 2.87, 8.775], [10.841, 2.437, 1.423], [0.653, 6.877, 2.091], [7.2, 3.762, 6.895], [2.134, 5.647, 6.456], [5.479, 4.471, 3.6], [9.081, 8.048, 10.402], [1.692, 10.231, 0.614], [7.17, 9.74, 6.057], [8.186, 9.956, 2.419], [5.405, 7.025, 6.408], [1.347, 8.79, 8.393], [9.809, 2.285, 4.858], [3.644, 6.327, 9.609], [5.081, 8.885, 0.982], [3.232, 4.299, 1.648], [3.141, 10.267, 3.58]]}}, "structure_relaxed_by_dft": {"cubic_cell_side_angstrom": 10.882, "positions_angstrom": {"Hf": [[10.676, 9.218, 5.152], [8.597, 5.465, 1.674], [7.228, 2.667, 1.358], [6.918, 5.575, 9.588]], "O": [[10.221, 6.654, 0.61], [3.494, 6.728, 5.849], [8.516, 1.377, 9.12], [6.657, 8.78, 2.079], [1.719, 9.641, 4.591], [7.132, 7.855, 6.03], [9.468, 4.004, 4.475], [5.996, 2.856, 7.916], [8.091, 4.152, 8.683], [0.315, 0.744, 0.736], [8.764, 5.436, 6.312], [7.378, 4.414, 0.248], [1.032, 7.007, 7.348], [2.849, 5.35, 8.184], [0.548, 1.694, 5.739], [5.093, 4.661, 9.571], [8.383, 6.833, 8.734], [4.041, 8.899, 2.676], [8.397, 6.581, 3.373], [10.629, 1.804, 3.215], [2.317, 7.604, 9.668], [6.9, 10.29, 4.153], [4.968, 9.058, 6.117], [8.948, 10.093, 6.141], [0.609, 9.693, 6.951], [10.484, 7.913, 9.044], [7.196, 4.353, 2.747], [8.136, 1.548, 4.351], [7.971, 0.72, 1.598], [5.608, 5.91, 4.769], [10.56, 4.743, 8.16], [4.039, 2.955, 0.46], [1.042, 10.095, 9.722], [5.832, 2.299, 2.781], [9.863, 7.513, 5.939], [1.508, 3.362, 1.646], [6.242, 3.216, 5.211], [3.204, 0.768, 6.579], [3.505, 9.86, 0.265], [4.998, 7.144, 8.267], [3.173, 9.428, 8.065], [6.074, 10.131, 10.876], [7.695, 6.863, 0.226], [6.355, 5.452, 7.22], [4.413, 0.589, 4.195], [10.453, 5.338, 2.686], [5.023, 0.689, 8.916], [2.852, 5.282, 0.047], [9.113, 3.313, 1.708], [4.939, 7.301, 0.001], [2.363, 0.307, 2.241], [4.912, 5.264, 1.949], [10.315, 3.134, 10.474], [2.217, 5.961, 2.375], [6.024, 0.639, 6.21], [0.078, 7.585, 3.754], [3.711, 3.738, 3.506], [8.321, 9.625, 9.738], [0.645, 5.489, 5.283], [9.577, 9.974, 3.644], [6.377, 1.907, 10.517], [3.122, 2.493, 8.646], [6.56, 9.962, 7.948], [0.461, 2.057, 8.252], [1.161, 8.65, 1.428], [2.41, 3.706, 6.247], [8.891, 2.683, 6.738], [9.245, 9.022, 1.159]], "Ta": [[1.931, 2.116, 7.05], [4.74, 2.715, 9.559], [4.503, 10.515, 7.37], [9.732, 5.967, 4.584], [6.219, 1.328, 4.407], [9.925, 6.404, 7.624], [7.023, 0.189, 9.523], [9.709, 2.884, 8.758], [10.824, 2.436, 1.423], [0.651, 6.859, 2.103], [7.212, 3.78, 6.883], [2.131, 5.638, 6.449], [5.488, 4.477, 3.591], [9.078, 8.027, 10.395], [1.683, 10.222, 0.626], [7.174, 9.734, 6.048], [8.174, 9.94, 2.416], [5.404, 7.026, 6.402], [1.354, 8.799, 8.387], [9.806, 2.268, 4.864], [3.637, 6.319, 9.606], [5.072, 8.867, 0.978], [3.223, 4.295, 1.665], [3.148, 10.248, 3.602]]}}, "run_times": ["melt and quench on the learned potential PET-MAD-S 1.6, 6 runs (96 to 99 atoms): 4,133 to 4,806 s each on 4 vCPUs (Intel Xeon).", "r²SCAN+rVV10 relaxation in VASP, 6 runs (96 to 99 atoms): 337 to 1,042 s each on 16 vCPUs (AMD EPYC, Intel Xeon).", "r²SCAN response to a field in VASP, 4 runs (96 to 99 atoms): 1,087 to 3,330 s each on 16 vCPUs (AMD EPYC, Intel Xeon).", "r²SCAN+rVV10 force constants in VASP, 4 runs (96 to 99 atoms): 435 to 948 s each on 16 vCPUs (AMD EPYC, Intel Xeon).", "r²SCAN+rVV10 elastic constants in VASP, 6 runs (96 to 99 atoms): 820 to 8,227 s each on 16 vCPUs (AMD EPYC, Intel Xeon).", "HSE06 levels in VASP, 4 runs (96 to 99 atoms): 189 to 361 s each on 16 vCPUs (AMD EPYC, Intel Xeon).", "r²SCAN optical spectrum in VASP, 4 runs (96 to 99 atoms): 473 to 809 s each on 16 vCPUs (AMD EPYC, Intel Xeon)."]}